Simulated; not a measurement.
{"material": "amorphous SiO₂/largely crystalline HfO₂ with an oxide layer of 75% Ce and 25% Al", "family": "dipole layers between amorphous silica and largely crystalline hafnia", "design": {"dopant": "Al", "codopant": "Ce", "share": 75}, "added_cations_1e14_per_cm2": {"Al": 1.81, "Ce": 5.44}, "method": "Learned potentials made this structure. NEP89 quenched the two films, and PET-MAD relaxed them, and then, with every mass set to 25 u, melted the middle of the stack at 5000 K, held it at 3200 K for 4.5 ps, cooled it to 1400 K in 9 ps and then to 100 K, and relaxed it. r²SCAN at 500 eV (PAW, Γ point, dipole correction) then relaxed it for up to 12 steps, towards 0.12 eV/Å. Atoms tagged 0 stayed where the potentials put them, and those tagged 2 moved as one body. The undoped stacks' and crystalline oxides' values were calculated beforehand in the DFT code, with the same PAW files. A threshold shift is the vacuum step of a blank, which is the same stack with a layer of HfO₂, less this stack's.", "check_against_measurements": "This method missed its check: for six elements, differences between mean shifts were 0.32 V off, where 0.25 was allowed and predicting no change gives 0.44. That supports a large change's direction, and not its size. The other quantities are unchecked. Measured with Al alone, in other stacks: +40 mV for each 10¹⁴/cm² (Suarez-Segovia et al., IEEE Electron Device Letters), and +0.12 V for 0.56 nm of its oxide (Zheng et al., IEEE Transactions on Electron Devices, 2022). No measured shift was compared for Ce.", "limits": "There is no silicon channel, gate metal or fixed charge, and the layer was put at the interface by hand. The potentials have no explicit long-range electrostatics. PET-MAD's energies favour large dipoles more than r²SCAN's do, so it probably exaggerates differences between layers. The slab's free faces can set its gap. The melt's height is fixed by an assumed volume for each oxide, which the added thickness mostly repeats.", "note": "This is one small glass. Its step scatters from glass to glass by 0.6 to 1.2 V, depending on the layer, so only the mean of many is a prediction. A state's shares are as the DFT code divides it among the atoms, and another division would give other shares.", "zero_of_the_shifts": "The blank only adds HfO₂ to HfO₂, which should shift nothing, yet its vacuum step lies 0.26 ± 0.05 V from that of the stack with no layer, for an unknown cause. So the zero of these shifts is unsure by about that much, and those from the blank were mostly more negative than the measured ones.", "threshold_shift_of_all_cells_V": {"mean": -0.369, "standard_error": 0.062, "cells": 121, "mean_from_the_stack_with_no_layer": -0.102}, "r2SCAN": {"vacuum_step_hafnia_less_silica_eV": -0.888, "slab_gap_eV": 0.915, "highest_filled_state_shares": {"O": 0.88, "Si": 0.02, "Hf": 0.0, "Ce": 0.1, "Al": 0.0}, "lowest_empty_state_shares": {"O": 0.03, "Si": 0.0, "Hf": 0.0, "Ce": 0.97, "Al": 0.0}, "threshold_shift_V": -0.941, "largest_force_left_eV_per_angstrom": 0.089, "dopants": {"Al": {"effective_coordination_number": 4.27, "oxygen_bond_angstrom": 1.805, "share_of_its_oxygens_on_Si": 0.44, "share_of_its_oxygens_on_Hf": 0.44}, "Ce": {"effective_coordination_number": 4.75, "oxygen_bond_angstrom": 2.209, "share_of_its_oxygens_on_Si": 0.44, "share_of_its_oxygens_on_Hf": 0.48}}, "Si_O_Si_bridges": 40, "oxygens_on_one_Si": 16, "O_O_bonds": 0}, "structure_from_the_learned_potentials": {"cell_angstrom": [10.5, 10.5, 29.0], "elements": "O O Si O O Si O O O O Si Si O Si O O Si Si Si O Si O O O Si Si O O O O Si Si O O O O Si O O O O O Si O Si Si O Si O O O O Si O O O O O O O O Si O Si Si Si O O Si O O O O O Hf O O O O O O Hf Hf Hf Hf O Hf Hf O O O O O O O Hf O Hf O O O O O O Hf O Hf Hf O O Hf O Hf O O O O O Hf Hf Hf O O Hf O O O Hf O O O Hf Hf O O Hf O O O O Hf Hf O O Ce O Ce Al O Ce O Ce O O O Ce O Ce O O O O O O Al O O", "tags": "10011100110111100111001010010100011010000001010000110001011001111111010121122121211112211111222221211221122211222122111111112222111221221211222211111111111111111111111", "positions_angstrom": [[1.198, 6.383, 10.991], [4.109, 6.675, 7.392], [1.584, 4.051, 7.915], [2.587, 3.637, 14.865], [9.667, 4.979, 11.703], [2.265, 5.192, 10.765], [2.352, 7.379, 5.639], [8.678, 5.124, 7.532], [1.886, 0.365, 9.243], [8.775, 3.515, 9.634], [1.629, 8.667, 6.36], [10.304, 6.479, 11.832], [1.195, 1.553, 13.821], [1.363, 9.297, 9.368], [6.523, 0.154, 14.126], [1.655, 8.47, 7.986], [7.398, 9.168, 8.448], [1.062, 2.772, 14.878], [9.233, 9.163, 10.723], [8.322, 2.947, 12.256], [3.836, 0.393, 6.217], [2.869, 3.189, 7.447], [5.829, 7.454, 14.333], [0.127, 3.354, 7.751], [0.672, 7.04, 14.872], [7.943, 5.652, 6.168], [7.91, 9.407, 5.348], [10.28, 9.458, 9.511], [6.96, 10.434, 7.528], [1.95, 8.953, 10.838], [5.672, 6.67, 7.812], [6.789, 10.482, 5.907], [5.194, 10.15, 5.667], [4.331, 9.801, 9.879], [10.48, 3.864, 14.402], [5.534, 3.272, 6.574], [5.68, 10.339, 12.795], [0.074, 8.82, 5.872], [6.182, 8.06, 8.508], [6.534, 6.389, 6.481], [7.602, 4.289, 5.296], [2.514, 9.981, 5.965], [3.943, 3.288, 6.218], [3.655, 1.811, 10.333], [9.007, 8.393, 6.074], [4.76, 2.289, 11.439], [3.984, 0.674, 7.823], [2.973, 6.073, 6.386], [8.116, 2.613, 7.199], [3.692, 1.853, 5.463], [0.168, 2.453, 11.163], [1.751, 4.284, 9.531], [9.042, 3.619, 8.047], [3.614, 4.779, 5.564], [7.008, 1.477, 5.263], [5.932, 6.13, 11.517], [8.846, 6.849, 5.521], [3.741, 5.769, 10.292], [7.895, 2.62, 15.307], [8.65, 8.45, 7.672], [5.913, 5.393, 8.78], [3.518, 0.549, 9.327], [9.693, 10.138, 11.94], [9.377, 3.446, 11.14], [3.42, 3.958, 13.401], [5.319, 5.201, 10.338], [9.334, 7.594, 11.165], [5.385, 3.65, 10.793], [7.038, 2.917, 6.033], [7.841, 9.513, 9.953], [1.665, 5.462, 7.137], [3.913, 2.533, 12.81], [0.43, 6.029, 23.731], [7.537, 5.537, 13.979], [0.046, 6.145, 18.288], [8.07, 7.77, 21.722], [5.35, 0.775, 21.917], [4.607, 7.762, 18.49], [8.115, 2.518, 23.676], [1.466, 2.695, 19.506], [0.425, 2.529, 23.736], [2.642, 0.911, 19.601], [7.948, 7.848, 19.642], [8.556, 3.854, 13.985], [5.326, 5.822, 18.078], [0.423, 9.531, 23.737], [6.823, 4.269, 23.304], [2.887, 7.624, 19.577], [1.083, 0.392, 18.487], [4.13, 6.118, 16.434], [4.018, 4.076, 18.0], [9.09, 9.49, 15.647], [8.07, 4.267, 21.718], [8.115, 9.515, 23.682], [5.35, 4.274, 21.914], [1.572, 7.78, 23.308], [0.1, 0.777, 21.92], [10.446, 2.356, 18.221], [2.82, 7.786, 21.721], [3.788, 9.371, 16.455], [6.898, 6.465, 16.975], [8.07, 0.766, 21.724], [5.35, 7.778, 21.916], [9.26, 2.414, 20.011], [2.617, 4.362, 19.503], [0.098, 7.779, 21.921], [4.234, 2.525, 22.203], [6.821, 7.77, 23.307], [9.083, 0.854, 17.845], [9.193, 7.808, 18.07], [1.57, 0.779, 23.311], [8.12, 6.014, 23.677], [9.486, 2.524, 22.205], [4.025, 5.885, 19.993], [5.674, 2.523, 23.731], [2.866, 9.531, 23.681], [9.299, 6.048, 20.038], [1.467, 6.013, 19.83], [7.953, 4.302, 19.564], [5.131, 9.677, 17.953], [5.34, 2.544, 18.596], [1.425, 7.887, 18.179], [2.008, 6.158, 15.013], [7.907, 0.699, 19.574], [2.821, 4.277, 21.718], [2.871, 6.03, 23.672], [2.868, 2.532, 23.679], [9.488, 6.023, 22.205], [10.471, 6.853, 13.403], [2.421, 4.474, 12.214], [9.148, 9.577, 20.141], [9.484, 9.526, 22.208], [6.819, 0.77, 23.308], [3.947, 2.586, 20.128], [5.677, 6.023, 23.728], [4.238, 6.026, 22.199], [6.754, 2.459, 20.002], [0.1, 4.274, 21.92], [1.228, 8.563, 15.147], [6.659, 9.444, 19.466], [1.575, 4.277, 23.306], [4.233, 9.527, 22.206], [5.673, 9.522, 23.734], [2.821, 0.784, 21.724], [7.726, 7.543, 15.595], [6.563, 4.089, 18.073], [7.607, 0.616, 15.871], [2.736, 5.088, 16.217], [6.471, 0.991, 17.868], [1.044, 0.693, 11.899], [0.759, 2.274, 16.368], [3.708, 8.08, 14.903], [6.81, 6.118, 19.619], [5.814, 1.153, 11.795], [6.136, 9.029, 11.959], [4.224, 8.271, 11.344], [1.618, 4.888, 17.579], [0.204, 9.383, 17.081], [4.002, 0.958, 18.16], [4.103, 9.913, 13.086], [6.552, 9.205, 16.593], [4.673, 4.857, 13.746], [3.423, 7.284, 12.944], [10.122, 6.671, 16.065], [5.948, 5.996, 13.328], [9.52, 4.259, 18.174], [3.546, 9.564, 19.986]]}, "structure_after_r2SCAN": {"cell_angstrom": [10.5, 10.5, 29.0], "elements": "O O Si O O Si O O O O Si Si O Si O O Si Si Si O Si O O O Si Si O O O O Si Si O O O O Si O O O O O Si O Si Si O Si O O O O Si O O O O O O O O Si O Si Si Si O O Si O O O O O Hf O O O O O O Hf Hf Hf Hf O Hf Hf O O O O O O O Hf O Hf O O O O O O Hf O Hf Hf O O Hf O Hf O O O O O Hf Hf Hf O O Hf O O O Hf O O O Hf Hf O O Hf O O O O Hf Hf O O Ce O Ce Al O Ce O Ce O O O Ce O Ce O O O O O O Al O O", "tags": "10011100110111100111001010010100011010000001010000110001011001111111010121122121211112211111222221211221122211222122111111112222111221221211222211111111111111111111111", "positions_angstrom": [[1.252, 6.337, 10.929], [4.109, 6.675, 7.392], [1.584, 4.051, 7.915], [2.619, 3.578, 14.779], [9.69, 4.908, 11.563], [2.29, 5.116, 10.74], [2.352, 7.379, 5.639], [8.678, 5.124, 7.532], [1.835, 0.377, 9.194], [8.734, 3.439, 9.611], [1.629, 8.667, 6.36], [10.307, 6.408, 11.676], [1.292, 1.5, 13.728], [1.299, 9.325, 9.318], [6.282, 0.296, 13.91], [1.655, 8.47, 7.986], [7.398, 9.168, 8.448], [1.097, 2.75, 14.738], [9.221, 9.119, 10.671], [8.271, 2.959, 12.239], [3.836, 0.393, 6.217], [2.869, 3.189, 7.447], [5.774, 7.435, 14.259], [0.127, 3.354, 7.751], [0.564, 6.934, 14.72], [7.943, 5.652, 6.168], [7.91, 9.407, 5.348], [10.225, 9.536, 9.455], [6.96, 10.434, 7.528], [1.823, 8.955, 10.805], [5.672, 6.67, 7.812], [6.789, 10.482, 5.907], [5.194, 10.15, 5.667], [4.209, 9.745, 9.818], [10.55, 3.832, 14.185], [5.534, 3.272, 6.574], [5.524, 10.304, 12.582], [0.074, 8.82, 5.872], [6.182, 8.06, 8.508], [6.534, 6.389, 6.481], [7.602, 4.289, 5.296], [2.514, 9.981, 5.965], [3.943, 3.288, 6.218], [3.57, 1.805, 10.305], [9.007, 8.393, 6.074], [4.763, 2.243, 11.329], [3.984, 0.674, 7.823], [2.973, 6.073, 6.386], [8.116, 2.613, 7.199], [3.692, 1.853, 5.463], [0.103, 2.321, 11.155], [1.741, 4.216, 9.529], [9.042, 3.619, 8.047], [3.614, 4.779, 5.564], [7.008, 1.477, 5.263], [5.947, 6.062, 11.48], [8.846, 6.849, 5.521], [3.753, 5.691, 10.25], [7.968, 2.713, 15.228], [8.65, 8.45, 7.672], [5.913, 5.393, 8.78], [3.464, 0.54, 9.3], [9.699, 10.018, 11.932], [9.351, 3.354, 11.101], [3.483, 3.889, 13.345], [5.334, 5.146, 10.306], [9.36, 7.523, 10.978], [5.403, 3.585, 10.685], [7.038, 2.917, 6.033], [7.811, 9.497, 9.962], [1.665, 5.462, 7.137], [4.059, 2.488, 12.775], [0.132, 6.077, 23.403], [7.52, 5.59, 13.969], [-0.172, 6.175, 18.004], [7.773, 7.818, 21.394], [5.052, 0.823, 21.589], [4.347, 7.866, 18.248], [7.817, 2.567, 23.349], [1.187, 2.732, 19.217], [0.127, 2.577, 23.408], [2.394, 0.98, 19.295], [7.649, 7.824, 19.238], [8.603, 3.939, 13.912], [5.125, 5.947, 17.971], [0.125, 9.58, 23.41], [6.525, 4.318, 22.976], [2.62, 7.697, 19.276], [0.832, 0.382, 18.249], [4.073, 6.197, 16.224], [3.717, 4.138, 17.615], [8.854, 9.472, 15.393], [7.773, 4.316, 21.391], [7.817, 9.564, 23.355], [5.052, 4.323, 21.586], [1.275, 7.828, 22.98], [-0.198, 0.825, 21.592], [10.163, 2.419, 17.943], [2.522, 7.834, 21.394], [3.45, 9.442, 16.246], [6.79, 6.987, 17.35], [7.772, 0.815, 21.396], [5.052, 7.826, 21.588], [8.977, 2.455, 19.697], [2.327, 4.402, 19.211], [-0.2, 7.828, 21.594], [3.937, 2.574, 21.875], [6.523, 7.819, 22.979], [8.854, 0.875, 17.548], [9.113, 7.941, 17.772], [1.273, 0.828, 22.984], [7.822, 6.062, 23.349], [9.188, 2.572, 21.878], [3.744, 5.929, 19.653], [5.376, 2.571, 23.403], [2.568, 9.579, 23.354], [9.003, 6.108, 19.666], [1.19, 6.068, 19.574], [7.678, 4.337, 19.271], [4.865, 9.772, 17.649], [5.088, 2.628, 18.246], [1.261, 7.877, 17.812], [1.916, 6.094, 14.935], [7.641, 0.705, 19.265], [2.523, 4.326, 21.39], [2.573, 6.078, 23.344], [2.57, 2.581, 23.352], [9.19, 6.072, 21.877], [10.407, 6.755, 13.242], [2.462, 4.356, 12.158], [8.839, 9.598, 19.808], [9.186, 9.575, 21.881], [6.522, 0.818, 22.981], [3.688, 2.68, 19.782], [5.379, 6.072, 23.4], [3.94, 6.075, 21.872], [6.473, 2.532, 19.655], [-0.198, 4.323, 21.592], [1.052, 8.487, 14.928], [6.394, 9.494, 19.124], [1.278, 4.326, 22.978], [3.936, 9.575, 21.879], [5.375, 9.571, 23.407], [2.523, 0.832, 21.397], [7.575, 7.616, 15.513], [6.308, 4.218, 17.738], [7.418, 0.684, 15.621], [2.73, 5.034, 16.15], [6.224, 1.071, 17.543], [1.064, 0.563, 11.858], [0.686, 2.248, 16.196], [3.555, 8.026, 14.794], [6.487, 6.047, 19.601], [5.78, 1.039, 11.503], [6.035, 8.926, 11.915], [4.129, 8.157, 11.218], [1.396, 4.918, 17.344], [0.063, 9.427, 16.817], [3.752, 1.048, 17.848], [3.927, 9.931, 12.814], [6.261, 9.32, 16.243], [4.696, 4.828, 13.703], [3.367, 7.196, 12.837], [9.927, 6.555, 15.823], [5.935, 5.985, 13.272], [9.275, 4.291, 17.866], [3.275, 9.638, 19.675]]}, "run_times": ["melt and quench of 2 cells with the learned potential PET-MAD, 64 runs (167 atoms): 2,063 to 5,557 s each on 4 vCPUs (AMD EPYC, Intel Xeon).", "r²SCAN relaxation, 128 runs (167 atoms): 404 to 10,695 s each on 16 vCPUs (AMD EPYC, Intel Xeon).", "HSE06 single point, 3 runs (167 atoms): 471 to 1,102 s each on 16 vCPUs (AMD EPYC, Intel Xeon)."]}